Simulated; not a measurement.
{"formula": "Cs3TlCr2Br9", "space_group": "P-3m1", "property": "band gap", "method": {"name": "HSE06, without phonons or spin–orbit coupling", "program": "dft", "known_error": "In our tests HSE06 left no gap in two magnets that are measured to have one of about 1 eV or more."}, "notes": ["The calculation keeps the crystal's symmetry, so it could miss a gap that needs orbitals or charges to order, or atoms to pair.", "The remaining notes are on the crystal's structure and ground state.", "r²SCAN+U+rVV10 can choose the wrong magnetic order, or give one to a crystal that really has none."], "caution": "The crystal's structure or ground state is in some doubt; see the notes after the results.", "values": {"band_gap_eV": 0.0, "sizes_of_the_largest_moments_within_atomic_spheres_μB": {"Cr": 3.32}}, "structure": {"cell": {"a": 7.689, "c": 9.673}, "sites": [["Cs", "1a", 0, 0, 0], ["Cs", "2d", "1/3", "2/3", 0.3349], ["Tl", "1b", 0, 0, 0.5], ["Cr", "2d", "1/3", "2/3", 0.8468], ["Br", "3e", 0.5, 0, 0], ["Br", "6i", 0.1785, 0.8215, 0.6952]], "relaxed_in": "r²SCAN+U+rVV10 (U = 1 eV on Cr)", "starting_structure": "a calculated one from the Alexandria database"}, "ground_state": {"method": "r²SCAN+U+rVV10", "program": "dft", "energy_above_hull_meV_per_atom": 45, "band_gap_eV": 0.0, "band_gap_with_spin_orbit_eV": 0.0, "magnetic_order": "antiferromagnetic"}, "notes_on_the_results": {"notes": ["The bands touch, cross or nearly do, so any gap is under 0.05 eV.", "The band edges aren't followed once the gap has closed, so how far the bands overlap or have crossed is unknown.", "The remaining notes are on the crystal's structure and ground state.", "In its magnetic order, a distortion strains the crystal by up to 0.9% and shifts atoms by up to 0.03 Å, which is averaged out in the structure that is given.", "The ground state's Fermi level lies about 0.6 eV above a gap of about 0.8 eV, with 2 electrons between them for every 30 atoms.", "The crystal comes out as a metal with its U, which suits insulators: a U favours moments, and an order of charges or orbitals that would open a gap can be missed."]}, "run_times": {"this_property": ["HSE06 single point with band energies, 5 runs (30 atoms, 9 k-points, spin-polarised): from 85 s (bands at 6 k-points) to 3.4 min (bands at 15 k-points) on 32 vCPUs (Intel Xeon), summing to 10 min.", "PBEsol+U single point, 2 runs (30 atoms, 4 k-points, spin-polarised): 14 to 23 s each on 4 vCPUs (Intel Xeon).", "PBEsol+U search for the lowest filling of the orbitals (30 atoms, 4 k-points, spin-polarised, light settings): 1.7 min on 4 vCPUs (Intel Xeon).", "Together these used 5.5 vCPU-hours."]}}